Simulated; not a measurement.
{"formula": "Sr2PdGe3", "space_group": "Fmmm", "property": "optical response and colour of a metal", "method": {"name": "r²SCAN", "program": "dft", "known_error": "In our tests on 21 metals, its reflectance near 633 nm missed the measured one by 4 percentage points in the median, but by 19 to 28 in copper, TiN and AuAl₂, and in an earlier test by 38 in VN."}, "notes": ["The spectrum is that of independent particles, without local fields or spin–orbit coupling. The free electrons' damping isn't calculated, but taken as 0.1 eV. The transitions between bands are smeared by 0.1 eV, and their lifetimes, which would smooth peaks and dips, are left out.", "A reflectance is a flat surface's at normal incidence, and the colour is that of its mirror reflection in daylight. They and ε are means over polarisations. The film is free-standing and has that mean ε, and the sunlight is AM1.5G. The sphere is far smaller than the wavelength, and a value for a range is a mean over photon energy.", "The lowest plasmon is taken as the first energy at which ε₁ rises through zero with an ε₂ under 2, or under 5 if that zero is sharp. The strongest peak of energy loss can lie far higher. Over 8 eV ε₁ often grazes zero, so the plasmon can be many eV wide, and another zero could have counted. Its energy hasn't been tested against measurement."], "structure": {"cell": {"a": 8.596, "b": 9.183, "c": 14.894}, "sites": [["Sr", "8f", 0.25, 0.25, 0.25], ["Sr", "8h", 0, 0.2466, 0], ["Pd", "8i", 0, 0, 0.1671], ["Ge", "8i", 0, 0, 0.3328], ["Ge", "16n", 0.2493, 0, 0.0837]], "relaxed_in": "r²SCAN", "starting_structure": "a calculated one from the Alexandria database"}, "values": {"unscreened_plasma_energy_of_free_electrons_eV": 3.08, "least_unscreened_plasma_energy_over_polarisations_eV": 1.87, "polarisation_of_plasmon_and_onset": "along c", "lowest_plasmon_eV": 12.66, "interband_onset_eV": null, "reflectance_percent": {"450 nm": 42, "550 nm": 39, "633 nm": 39, "650 nm": 40}, "permittivity_at_633_nm": {"ε1": 4.8, "ε2": 12}, "interband_ε2": {"0.5 eV": 41, "0.75 eV": 23, "1 eV": 12, "1.25 eV": 9.2, "1.5 eV": 9.6, "2 eV": 12, "3 eV": 11, "5 eV": 6.1}, "colour_CIELAB": {"L*": 69, "a*": 0, "b*": -3, "C*": 3}, "sunlight_absorbed_by_an_opaque_piece_percent": 56, "daylight_through_a_10_nm_film_percent": 36, "width_of_hyperbolic_range_eV": 0.12, "absorption_of_a_small_sphere_in_water_um2_per_um3": {"400 to 700 nm": 14, "700 to 1350 nm": 7.6}, "mean_interband_ε2_from_800_to_2500_nm": 17}, "ground_state": {"method": "r²SCAN", "program": "dft", "energy_above_hull_meV_per_atom": 0, "magnetic_order": "none"}, "notes_on_the_results": {"notes": ["The free electrons' plasma energy is 3.08 eV (3.4 along a, 1.9 along b and 3.6 along c). The plasmon is given for light polarised along c, where the crystal conducts best. That polarisation's ε₁ first rises through zero at 1.27 eV, but with an ε₂ of 10 that is too damped to count as a plasmon. The lowest zero that is sharp, or has little loss, is the plasmon at 12.66 eV.", "Up to 8 eV, the mean ε₂ of the transitions between bands has a local peak of 12 at 1.9 eV. For light polarised along c, the ε₂ of the transitions between bands is already over 1 at 0.3 eV, the lowest energy that is looked at, so no onset is given. A clear window, in which it stays under 1 just above the plasmon, is looked for only where the plasmon lies under 5 eV.", "At 633 nm, by axis, ε is 3.8 + 14i along a, 5.7 + 5.5i along b and 4.9 + 17i along c. Depending on the polarisation, it reflects 45% along a, 26% along b and 47% along c, a contrast of 21 points.", "The absorption of a small sphere of it in water has no strong, clear peak between 0.5 and 5 eV, but rises to 65 μm² per μm³ by 5 eV. The sphere's plasmon needs ε₁ near −3.5 and a small ε₂.", "From 0.95 eV to 1.07 eV the crystal is hyperbolic: ε₁ is negative for one polarisation and positive for another, and in both larger in size than ε₂. The loss matters least at 1.00 eV, where ε is −11 + 20i along a, 4.8 + 3.7i along b and −17 + 15i along c. Its lower end is set by the positive ε₁, and just beyond it ε is 3.6 + 3.7i along b. Its upper end is set by the negative ε₁, and just beyond it ε is −10 + 10i along c."]}, "run_times": {"this_property": ["r²SCAN single point with independent-particle optics (12 atoms, 200 k-points, 100-point k-mesh for the optics, 193 bands, k·p interpolation between the k-points): 2.5 min on 4 vCPUs (AMD EPYC)."]}}